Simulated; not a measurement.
{"material": "Ge/Hg₀.₀₆₂₅Zn₀.₇₅Mg₀.₁₈₇₅Se on Ge(110)", "family": "junctions between semiconductors of different families", "design": {"substrate": "Ge", "face": "110", "first": "Ge", "second": "Hg0.0625Zn0.75Mg0.1875Se"}, "junction": "Ge/Hg₀.₀₆₂₅Zn₀.₇₅Mg₀.₁₈₇₅Se on Ge(110)", "substrate": "Ge", "face": "110", "method": "VASP. Each layer is strained to the substrate's lattice and relaxed in r²SCAN+rVV10. Its band edges are HSE06's, plus the shift that spin–orbit coupling gives the valence edge in r²SCAN. A superlattice of the two, relaxed in r²SCAN, lines them up. An alloy's conduction edge is the centre of its lowest unfolded valley. Its valence edge comes from the centre of its cell's three top levels, split again by the standard three-band formula, with its parents' calculated splitting under this strain and the cell's own strength of spin–orbit coupling.", "check_against_measurements": {"summary": "Against 14 measured junctions between families, the barrier for holes missed by 0.38 eV on average and by up to 0.75. Ten have germanium or its tin alloy as one side, six of them from one laboratory, and all ten steps came out too large in size. Only two join a III–V to a II–VI, and both came out about 0.2 eV too small. The other two, with silicon and copper chloride, came out 0.6 eV too small, and silicon-rich layers were left out of these rules after that was seen. Ten were measured on (001), where the offset depends on the interface's make-up, and all were calculated on (110). Barriers for electrons missed by 0.34 on average, their changes were no better than predicting none, and the gaps weren't scored.", "properties": {"barrier for holes": {"bar": "missed, with values 0.38 eV off on average against a bar of 0.34, though its error in a change is 0.17 where predicting no change has 0.49", "least_change_taken_as_resolved": "0.65 eV"}}, "failed": {"barrier for electrons": "an error in a change of 0.34 eV, against a bar of 0.17 and 0.33 for predicting no change"}}, "limits": "The atoms are at rest and the interfaces abrupt. Each layer is taken as coherent and uniform, whether or not it could be grown so. This method's gaps are mostly too small, by up to about 0.3 eV in cubic III–V compounds, 0.5 in cubic II–VI ones and 0.9 in ZnO, so it can close a narrow gap that is really open. Real interfaces between families mix and dope each other, which is left out. Against the centre of the top levels in cells of 256 atoms, in r²SCAN without spin–orbit coupling, an alloy's valence edge was mostly within 0.04 eV, but up to 0.12 too low in alloys of very unlike anions, whose highest, partly localised level lay up to 0.18 above it. The small cell also mixes the valleys, so the conduction edge can lie 0.3 eV above the cell's lowest level, and is then uncertain by about 0.1.", "definition": "A barrier is the step in energy that a carrier meets in passing from the first layer into the second, as the mean of the superlattice's two interfaces. For electrons it is the second layer's conduction edge less the first's, and for holes the first layer's valence edge less the second's.", "barriers_eV": {"HSE06": {"electrons": 0.005, "holes": 1.521}, "HSE06 with spin–orbit coupling": {"electrons": 0.005, "holes": 1.517}}, "alignment_as_calculated": "of type I, with both carriers in the first layer, though its smaller barrier is near enough to zero for the method's error to change the type", "first_layer": {"material": "Ge", "cell": "four atoms", "unstrained_a_by_Vegards_law_A": 5.65, "mean_strain_in_plane_percent": 0.0, "strain_along_growth_axis_percent": -0.0, "mean_tensile_stress_in_plane_GPa": -0.1, "mean_bond_lengths_A": {"Ge–Ge": 2.447}, "band_gap_eV": {"HSE06": 0.812, "HSE06 with spin–orbit coupling": 0.716}, "HSE06_valleys_above_conduction_edge_eV": {"L": [-0.0, -0.0, 0.0, 0.0], "Γ": [0.09], "Δ": [0.24, 0.24, 0.24], "X": [0.44, 0.44, 0.44]}, "r2SCAN_splitting_of_top_two_valence_bands_eV": 0.0, "structure_before_relaxing": {"cell_A": [[3.995, 0.0, 0.0], [0.0, 5.65, 0.0], [0.0, 0.0, 3.995]], "symbols": ["Ge", "Ge", "Ge", "Ge"], "positions_A": [[0.0, 0.0, 0.999], [0.0, 1.412, 2.996], [1.998, 2.825, 2.996], [1.998, 4.238, 0.999]]}, "structure_after_relaxing": {"cell_A": [[3.995, 0.0, 0.0], [0.0, 5.65, 0.0], [0.0, 0.0, 3.995]], "symbols": ["Ge", "Ge", "Ge", "Ge"], "positions_A": [[0.0, 0.0, 0.999], [0.0, 1.412, 2.996], [1.998, 2.825, 2.996], [1.998, 4.238, 0.999]]}}, "second_layer": {"material": "Hg0.0625Zn0.75Mg0.1875Se", "cell": "one special quasirandom structure of 32 atoms", "unstrained_a_by_Vegards_law_A": 5.733, "mean_strain_in_plane_percent": -1.45, "strain_along_growth_axis_percent": 1.1, "mean_tensile_stress_in_plane_GPa": -1.7, "mean_bond_lengths_A": {"Hg–Se": 2.62, "Mg–Se": 2.528, "Zn–Se": 2.442}, "band_gap_eV": {"HSE06": 2.338, "HSE06 with spin–orbit coupling": 2.239}, "HSE06_valleys_above_conduction_edge_eV": {"Γ": [0.0], "L": [1.38, 1.4, 1.22, 1.22], "X": [1.41, 1.43, 1.29], "Δ": [1.54, 1.56, 1.42]}, "splitting_of_top_two_valence_bands_from_its_parents_under_this_strain_eV": 0.089, "small_cells_own_highest_level_above_the_valence_edge_eV": 0.006, "structure_before_relaxing": {"cell_A": [[7.99, 0.0, 0.0], [0.0, 11.3, 0.0], [0.0, 0.0, 8.179]], "symbols": ["Zn", "Se", "Zn", "Se", "Mg", "Se", "Mg", "Se", "Hg", "Se", "Zn", "Se", "Mg", "Se", "Zn", "Se", "Zn", "Se", "Zn", "Se", "Zn", "Se", "Zn", "Se", "Zn", "Se", "Zn", "Se", "Zn", "Se", "Zn", "Se"], "positions_A": [[0.0, 0.0, 1.022], [0.0, 1.412, 3.067], [1.998, 2.825, 3.067], [1.998, 4.238, 1.022], [0.0, 0.0, 5.112], [0.0, 1.412, 7.157], [1.998, 2.825, 7.157], [1.998, 4.238, 5.112], [0.0, 5.65, 1.022], [0.0, 7.062, 3.067], [1.998, 8.475, 3.067], [1.998, 9.888, 1.022], [0.0, 5.65, 5.112], [0.0, 7.062, 7.157], [1.998, 8.475, 7.157], [1.998, 9.888, 5.112], [3.995, 0.0, 1.022], [3.995, 1.412, 3.067], [5.993, 2.825, 3.067], [5.993, 4.238, 1.022], [3.995, 0.0, 5.112], [3.995, 1.412, 7.157], [5.993, 2.825, 7.157], [5.993, 4.238, 5.112], [3.995, 5.65, 1.022], [3.995, 7.062, 3.067], [5.993, 8.475, 3.067], [5.993, 9.888, 1.022], [3.995, 5.65, 5.112], [3.995, 7.062, 7.157], [5.993, 8.475, 7.157], [5.993, 9.888, 5.112]]}, "structure_after_relaxing": {"cell_A": [[7.99, 0.0, 0.0], [0.0, 11.3, 0.0], [0.0, 0.0, 8.197]], "symbols": ["Zn", "Se", "Zn", "Se", "Mg", "Se", "Mg", "Se", "Hg", "Se", "Zn", "Se", "Mg", "Se", "Zn", "Se", "Zn", "Se", "Zn", "Se", "Zn", "Se", "Zn", "Se", "Zn", "Se", "Zn", "Se", "Zn", "Se", "Zn", "Se"], "positions_A": [[-0.021, -0.004, 1.046], [-0.005, 1.451, 3.016], [2.03, 2.806, 3.074], [2.128, 4.182, 1.083], [-0.002, 0.023, 5.122], [-0.046, 1.4, 7.244], [2.053, 2.799, 7.172], [2.054, 4.216, 5.067], [-0.026, 5.675, 1.024], [0.003, 7.226, 3.137], [2.048, 8.526, 3.06], [2.002, 9.898, 1.027], [-0.003, 5.677, 5.121], [-0.011, 7.229, 7.109], [2.04, 8.529, 7.184], [2.062, 9.853, 5.12], [4.005, -0.008, 1.044], [3.992, 1.354, 3.08], [5.95, 2.807, 3.07], [5.856, 4.125, 1.014], [4.013, -0.019, 5.101], [4.053, 1.283, 7.164], [5.952, 2.788, 7.162], [5.943, 4.167, 5.122], [4.009, 5.7, 1.043], [4.007, 7.058, 3.072], [5.954, 8.523, 3.063], [5.98, 9.874, 1.032], [4.013, 5.666, 5.107], [3.985, 7.034, 7.177], [5.923, 8.524, 7.18], [5.941, 9.839, 5.115]]}}, "superlattice_before_relaxing": {"cell_A": [[7.99, 0.0, 0.0], [0.0, 11.3, 0.0], [0.0, 0.0, 32.374]], "symbols": ["Ge", "Ge", "Ge", "Ge", "Ge", "Ge", "Ge", "Ge", "Ge", "Ge", "Ge", "Ge", "Ge", "Ge", "Ge", "Ge", "Ge", "Ge", "Ge", "Ge", "Ge", "Ge", "Ge", "Ge", "Ge", "Ge", "Ge", "Ge", "Ge", "Ge", "Ge", "Ge", "Ge", "Ge", "Ge", "Ge", "Ge", "Ge", "Ge", "Ge", "Ge", "Ge", "Ge", "Ge", "Ge", "Ge", "Ge", "Ge", "Ge", "Ge", "Ge", "Ge", "Ge", "Ge", "Ge", "Ge", "Ge", "Ge", "Ge", "Ge", "Ge", "Ge", "Ge", "Ge", "Zn", "Se", "Zn", "Se", "Mg", "Se", "Mg", "Se", "Hg", "Se", "Zn", "Se", "Mg", "Se", "Zn", "Se", "Zn", "Se", "Zn", "Se", "Zn", "Se", "Zn", "Se", "Zn", "Se", "Zn", "Se", "Zn", "Se", "Zn", "Se", "Zn", "Se", "Zn", "Se", "Mg", "Se", "Mg", "Se", "Hg", "Se", "Zn", "Se", "Mg", "Se", "Zn", "Se", "Zn", "Se", "Zn", "Se", "Zn", "Se", "Zn", "Se", "Zn", "Se", "Zn", "Se", "Zn", "Se", "Zn", "Se"], "positions_A": [[7.99, 0.0, 0.999], [7.99, 1.412, 2.996], [1.998, 2.825, 2.996], [1.998, 4.238, 0.999], [7.99, 0.0, 4.994], [7.99, 1.412, 6.992], [1.998, 2.825, 6.992], [1.998, 4.238, 4.994], [7.99, 0.0, 8.989], [7.99, 1.412, 10.987], [1.998, 2.825, 10.987], [1.998, 4.238, 8.989], [7.99, 0.0, 12.984], [7.99, 1.412, 14.982], [1.998, 2.825, 14.982], [1.998, 4.238, 12.984], [7.99, 5.65, 0.999], [7.99, 7.062, 2.996], [1.998, 8.475, 2.996], [1.998, 9.888, 0.999], [7.99, 5.65, 4.994], [7.99, 7.062, 6.992], [1.998, 8.475, 6.992], [1.998, 9.888, 4.994], [7.99, 5.65, 8.989], [7.99, 7.062, 10.987], [1.998, 8.475, 10.987], [1.998, 9.888, 8.989], [7.99, 5.65, 12.984], [7.99, 7.062, 14.982], [1.998, 8.475, 14.982], [1.998, 9.888, 12.984], [3.995, 0.0, 0.999], [3.995, 1.412, 2.996], [5.993, 2.825, 2.996], [5.993, 4.238, 0.999], [3.995, 0.0, 4.994], [3.995, 1.412, 6.992], [5.993, 2.825, 6.992], [5.993, 4.238, 4.994], [3.995, 0.0, 8.989], [3.995, 1.412, 10.987], [5.993, 2.825, 10.987], [5.993, 4.238, 8.989], [3.995, 0.0, 12.984], [3.995, 1.412, 14.982], [5.993, 2.825, 14.982], [5.993, 4.238, 12.984], [3.995, 5.65, 0.999], [3.995, 7.062, 2.996], [5.993, 8.475, 2.996], [5.993, 9.888, 0.999], [3.995, 5.65, 4.994], [3.995, 7.062, 6.992], [5.993, 8.475, 6.992], [5.993, 9.888, 4.994], [3.995, 5.65, 8.989], [3.995, 7.062, 10.987], [5.993, 8.475, 10.987], [5.993, 9.888, 8.989], [3.995, 5.65, 12.984], [3.995, 7.062, 14.982], [5.993, 8.475, 14.982], [5.993, 9.888, 12.984], [7.97, 11.296, 17.026], [7.986, 1.451, 18.997], [2.03, 2.806, 19.055], [2.128, 4.182, 17.064], [7.989, 0.023, 21.103], [7.944, 1.4, 23.225], [2.053, 2.799, 23.153], [2.054, 4.216, 21.047], [7.964, 5.675, 17.005], [0.003, 7.226, 19.117], [2.048, 8.526, 19.04], [2.002, 9.898, 17.008], [7.988, 5.677, 21.102], [7.98, 7.229, 23.089], [2.04, 8.529, 23.165], [2.062, 9.853, 21.101], [4.005, 11.292, 17.024], [3.992, 1.354, 19.06], [5.95, 2.807, 19.05], [5.856, 4.125, 16.995], [4.013, 11.281, 21.082], [4.053, 1.283, 23.145], [5.952, 2.788, 23.142], [5.943, 4.167, 21.102], [4.009, 5.7, 17.023], [4.007, 7.058, 19.052], [5.954, 8.523, 19.043], [5.98, 9.874, 17.013], [4.013, 5.666, 21.087], [3.985, 7.034, 23.157], [5.923, 8.524, 23.16], [5.941, 9.839, 21.095], [7.97, 11.296, 25.223], [7.986, 1.451, 27.193], [2.03, 2.806, 27.252], [2.128, 4.182, 25.261], [7.989, 0.023, 29.3], [7.944, 1.4, 31.421], [2.053, 2.799, 31.35], [2.054, 4.216, 29.244], [7.964, 5.675, 25.202], [0.003, 7.226, 27.314], [2.048, 8.526, 27.237], [2.002, 9.898, 25.204], [7.988, 5.677, 29.299], [7.98, 7.229, 31.286], [2.04, 8.529, 31.362], [2.062, 9.853, 29.298], [4.005, 11.292, 25.221], [3.992, 1.354, 27.257], [5.95, 2.807, 27.247], [5.856, 4.125, 25.192], [4.013, 11.281, 29.278], [4.053, 1.283, 31.341], [5.952, 2.788, 31.339], [5.943, 4.167, 29.299], [4.009, 5.7, 25.22], [4.007, 7.058, 27.249], [5.954, 8.523, 27.24], [5.98, 9.874, 25.21], [4.013, 5.666, 29.284], [3.985, 7.034, 31.354], [5.923, 8.524, 31.357], [5.941, 9.839, 29.292]]}, "superlattice_after_relaxing": {"cell_A": [[7.99, 0.0, 0.0], [0.0, 11.3, 0.0], [0.0, 0.0, 32.374]], "symbols": ["Ge", "Ge", "Ge", "Ge", "Ge", "Ge", "Ge", "Ge", "Ge", "Ge", "Ge", "Ge", "Ge", "Ge", "Ge", "Ge", "Ge", "Ge", "Ge", "Ge", "Ge", "Ge", "Ge", "Ge", "Ge", "Ge", "Ge", "Ge", "Ge", "Ge", "Ge", "Ge", "Ge", "Ge", "Ge", "Ge", "Ge", "Ge", "Ge", "Ge", "Ge", "Ge", "Ge", "Ge", "Ge", "Ge", "Ge", "Ge", "Ge", "Ge", "Ge", "Ge", "Ge", "Ge", "Ge", "Ge", "Ge", "Ge", "Ge", "Ge", "Ge", "Ge", "Ge", "Ge", "Zn", "Se", "Zn", "Se", "Mg", "Se", "Mg", "Se", "Hg", "Se", "Zn", "Se", "Mg", "Se", "Zn", "Se", "Zn", "Se", "Zn", "Se", "Zn", "Se", "Zn", "Se", "Zn", "Se", "Zn", "Se", "Zn", "Se", "Zn", "Se", "Zn", "Se", "Zn", "Se", "Mg", "Se", "Mg", "Se", "Hg", "Se", "Zn", "Se", "Mg", "Se", "Zn", "Se", "Zn", "Se", "Zn", "Se", "Zn", "Se", "Zn", "Se", "Zn", "Se", "Zn", "Se", "Zn", "Se", "Zn", "Se"], "positions_A": [[7.979, 0.015, 1.114], [7.988, 1.599, 2.991], [1.988, 3.027, 2.996], [1.99, 4.32, 0.929], [7.984, 0.178, 4.99], [7.982, 1.588, 6.991], [1.989, 2.998, 7.016], [1.988, 4.398, 5.016], [7.98, 0.174, 8.988], [7.983, 1.586, 10.985], [1.985, 3.009, 11.01], [1.987, 4.417, 9.007], [7.986, 0.194, 12.992], [7.991, 1.465, 15.073], [2.011, 2.844, 14.914], [2.002, 4.419, 13.024], [7.987, 5.703, 1.133], [7.978, 7.257, 3.012], [1.989, 8.664, 3.003], [2.002, 9.94, 0.918], [7.984, 5.815, 4.986], [7.979, 7.244, 6.968], [1.99, 8.651, 7.001], [1.988, 10.062, 5.005], [7.98, 5.826, 8.949], [7.983, 7.225, 10.938], [1.99, 8.638, 11.002], [1.989, 10.061, 9.005], [7.986, 5.819, 12.923], [7.989, 7.286, 14.849], [2.054, 8.576, 14.894], [2.008, 10.099, 12.977], [3.999, 0.027, 1.109], [3.983, 1.611, 2.984], [5.988, 3.009, 2.993], [5.983, 4.316, 0.929], [3.982, 0.177, 4.977], [3.984, 1.585, 6.98], [5.982, 2.996, 7.007], [5.985, 4.402, 5.004], [3.986, 0.176, 8.978], [3.987, 1.609, 10.958], [5.99, 3.009, 11.012], [5.985, 4.414, 9.003], [3.992, 0.211, 12.947], [3.994, 1.437, 15.046], [5.98, 2.844, 14.927], [5.98, 4.419, 13.03], [3.983, 5.702, 1.11], [3.993, 7.263, 2.997], [5.988, 8.667, 3.025], [5.981, 9.922, 0.939], [3.985, 5.813, 4.981], [3.986, 7.235, 6.98], [5.98, 8.654, 7.005], [5.983, 10.073, 5.015], [3.987, 5.825, 8.982], [3.989, 7.228, 10.984], [5.988, 8.638, 11.003], [5.982, 10.061, 9.008], [3.991, 5.843, 12.998], [3.995, 7.103, 15.093], [5.935, 8.576, 14.888], [5.975, 10.1, 12.974], [7.992, 11.29, 16.956], [7.994, 1.27, 19.058], [2.035, 2.611, 19.043], [2.081, 4.052, 17.058], [7.987, -0.185, 21.129], [7.951, 1.225, 23.223], [2.036, 2.648, 23.114], [2.059, 4.057, 21.014], [7.983, 5.763, 16.782], [0.006, 7.03, 19.147], [2.045, 8.319, 19.068], [2.003, 9.798, 17.06], [7.982, 5.489, 21.114], [7.997, 7.035, 23.107], [2.049, 8.346, 23.153], [2.072, 9.68, 21.105], [3.998, 11.29, 16.957], [3.999, 1.177, 19.112], [5.961, 2.612, 19.093], [5.91, 4.046, 17.089], [4.016, 11.114, 21.131], [4.043, 1.133, 23.172], [5.961, 2.614, 23.15], [5.942, 3.997, 21.122], [3.999, 5.605, 16.977], [4.009, 6.872, 19.09], [5.965, 8.319, 19.05], [5.992, 9.801, 17.051], [4.019, 5.503, 21.124], [4.001, 6.867, 23.177], [5.949, 8.341, 23.149], [5.935, 9.661, 21.092], [7.988, 11.121, 25.216], [7.998, 1.264, 27.193], [2.041, 2.617, 27.197], [2.137, 4.007, 25.226], [7.982, -0.188, 29.274], [7.916, 1.299, 31.362], [2.025, 2.73, 31.292], [2.049, 4.062, 29.156], [7.981, 5.515, 25.246], [0.018, 7.063, 27.363], [2.065, 8.359, 27.213], [2.015, 9.72, 25.187], [7.979, 5.498, 29.331], [7.992, 7.007, 31.405], [2.032, 8.452, 31.413], [2.062, 9.672, 29.272], [4.017, 11.115, 25.226], [4.003, 1.166, 27.268], [5.963, 2.618, 27.212], [5.876, 3.958, 25.186], [4.022, 11.085, 29.291], [4.076, 1.236, 31.306], [5.965, 2.841, 31.416], [5.949, 3.999, 29.233], [4.021, 5.52, 25.224], [4.019, 6.89, 27.24], [5.965, 8.35, 27.209], [5.997, 9.703, 25.19], [4.02, 5.482, 29.261], [3.996, 6.93, 31.302], [5.961, 8.447, 31.424], [5.948, 9.641, 29.27]]}, "run_times": ["r²SCAN+rVV10 relaxation of a strained layer in VASP, 2 runs (4 to 32 atoms): 65 to 2,384 s each on 16 vCPUs (AMD EPYC, Intel Xeon).", "r²SCAN and HSE06 levels of a strained layer in VASP, 2 runs (4 to 32 atoms): 246 to 1,311 s each on 16 vCPUs (AMD EPYC, Intel Xeon).", "r²SCAN levels of a strained layer, without and with spin–orbit coupling, in VASP, 2 runs (4 to 32 atoms): 62 to 557 s each on 16 vCPUs (AMD EPYC, Intel Xeon).", "r²SCAN relaxation of the superlattice in VASP (128 atoms): 3,744 s on 60 vCPUs (AMD EPYC)."]}